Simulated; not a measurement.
{"formula": "Ba4Zr3TiO12", "space_group": "P4/mmm", "property": "band gap", "method": {"name": "HSE06, without phonons or spin–orbit coupling, but for the values that name the coupling", "program": "dft", "known_error": "In our tests on 25 oxides of early transition metals to which it gave 2 to 4 eV, HSE06 missed the measured gap, mostly an edge of absorption, by 0.4 eV on average, and was usually too wide."}, "notes": ["Whether the gap is direct is left open, since the calculated cell is nearly 4 copies of a smaller one, whose bands it folds together."], "structure": {"cell": {"a": 4.165, "c": 16.566}, "sites": [["Ba", "2g", 0, 0, 0.1278], ["Ba", "2g", 0, 0, 0.3831], ["Zr", "1c", 0.5, 0.5, 0], ["Zr", "2h", 0.5, 0.5, 0.2546], ["Ti", "1d", 0.5, 0.5, 0.5], ["O", "2e", 0, 0.5, 0.5], ["O", "2f", 0, 0.5, 0], ["O", "2h", 0.5, 0.5, 0.1276], ["O", "2h", 0.5, 0.5, 0.3836], ["O", "4i", 0, 0.5, 0.2544]], "relaxed_in": "r²SCAN", "starting_structure": "a calculated one from the Materials Project"}, "values": {"band_gap_eV": 3.33, "gap_type": null, "least_direct_gap_eV": null, "band_gap_with_spin_orbit_eV": 3.32}, "ground_state": {"method": "r²SCAN", "program": "dft", "energy_above_hull_meV_per_atom": 12, "band_gap_eV": 2.24, "magnetic_order": "none"}, "notes_on_the_results": {"notes": ["The gap with spin–orbit coupling is HSE06's, less the 0.01 eV that the coupling takes from the gap in r²SCAN on this structure."]}, "run_times": {"this_property": ["HSE06 single point with band energies (20 atoms, 36 k-points, bands at 4 k-points): 26 s on 16 vCPUs (AMD EPYC).", "r²SCAN+SOC single point with band energies (20 atoms, 32 k-points, with a search for the band edges over many further k-points): 16 s on 16 vCPUs (AMD EPYC).", "Together these used 11 vCPU-minutes.", "Of these, the runs added for a study of the band edges with spin–orbit coupling (methods run: r²SCAN+SOC) used 4.3 vCPU-minutes.", "A calculation may also rest on runs that weren't added for it."]}}